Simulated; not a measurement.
{"formula": "Ca2Rh2Sn", "space_group": "Immm", "property": "optical response and colour of a metal", "method": {"name": "r²SCAN", "program": "dft", "known_error": "In our tests on 21 metals, its reflectance near 633 nm missed the measured one by 4 percentage points in the median, but by 19 to 28 in copper, TiN and AuAl₂, and in an earlier test by 38 in VN."}, "notes": ["The spectrum is that of independent particles, without local fields or spin–orbit coupling. The free electrons' damping isn't calculated, but taken as 0.1 eV. The transitions between bands are smeared by 0.1 eV, and their lifetimes, which would smooth peaks and dips, are left out.", "A reflectance is a flat surface's at normal incidence, and the colour is that of its mirror reflection in daylight. They and ε are means over polarisations. The film is free-standing and has that mean ε, and the sunlight is AM1.5G. The sphere is far smaller than the wavelength, and a value for a range is a mean over photon energy.", "The lowest plasmon is taken as the first energy at which ε₁ rises through zero with an ε₂ under 2, or under 5 if that zero is sharp. The strongest peak of energy loss can lie far higher. Over 8 eV ε₁ often grazes zero, so the plasmon can be many eV wide, and another zero could have counted. Its energy hasn't been tested against measurement."], "caution": "The crystal's structure or ground state is in some doubt; see the notes after the results.", "structure": {"cell": {"a": 4.218, "b": 5.846, "c": 8.925}, "sites": [["Ca", "4i", 0, 0, 0.2985], ["Rh", "4g", 0, 0.2706, 0], ["Sn", "2b", 0, 0.5, 0.5]], "relaxed_in": "r²SCAN", "starting_structure": "a calculated one from the Alexandria database"}, "values": {"unscreened_plasma_energy_of_free_electrons_eV": 4.6, "least_unscreened_plasma_energy_over_polarisations_eV": 3.27, "polarisation_of_plasmon_and_onset": "along a", "lowest_plasmon_eV": 11.16, "interband_onset_eV": null, "reflectance_percent": {"450 nm": 48, "550 nm": 50, "633 nm": 47, "650 nm": 47}, "permittivity_at_633_nm": {"ε1": 0.97, "ε2": 12}, "interband_ε2": {"0.5 eV": 33, "0.75 eV": 23, "1 eV": 15, "1.25 eV": 15, "1.5 eV": 13, "2 eV": 12, "3 eV": 11, "5 eV": 4.0}, "colour_CIELAB": {"L*": 76, "a*": -3, "b*": 1, "C*": 3}, "sunlight_absorbed_by_an_opaque_piece_percent": 45, "daylight_through_a_10_nm_film_percent": 34, "width_of_hyperbolic_range_eV": 0.0, "absorption_of_a_small_sphere_in_water_um2_per_um3": {"400 to 700 nm": 19, "700 to 1350 nm": 7.0}, "mean_interband_ε2_from_800_to_2500_nm": 19}, "ground_state": {"method": "r²SCAN", "program": "dft", "energy_above_hull_meV_per_atom": 37, "magnetic_order": "none"}, "notes_on_the_results": {"notes": ["The free electrons' plasma energy is 4.60 eV (5.9 along a, 4.2 along b and 3.3 along c). The plasmon is given for light polarised along a, where the crystal conducts best. With the transitions between bands, the lowest plasmon lies at 11.16 eV, where that polarisation's ε₁ rises through zero and ε₂, with the free electrons' part, is 1.1.", "For light polarised along a, the ε₂ of the transitions between bands is already over 1 at 0.3 eV, the lowest energy that is looked at, so no onset is given. A clear window, in which it stays under 1 just above the plasmon, is looked for only where the plasmon lies under 5 eV.", "At 633 nm, by axis, ε is −7.3 + 12i along a, 2.6 + 16i along b and 7.6 + 8.2i along c. Depending on the polarisation, it reflects 61% along a, 47% along b and 33% along c, a contrast of 28 points.", "The absorption of a small sphere of it in water has no strong, clear peak between 0.5 and 5 eV, but rises to 94 μm² per μm³ by 5 eV. The sphere's plasmon needs ε₁ near −3.5 and a small ε₂.", "From 4.86 eV to 8 eV, the highest that is looked at, ε₁ is negative for one polarisation and positive for another, and that is the widest of several such stretches. But to count as hyperbolic it has to be larger in size than ε₂ in both, and no such range is 0.05 eV wide. Within that stretch it comes nearest at 7.67 eV, where ε is −0.81 + 2.6i along a, 0.51 + 3.1i along b and 0.99 + 3.2i along c.", "The remaining notes are on the crystal's structure and ground state.", "Another structure of this formula, one from OQMD in space group C2/c, lies 34 meV per atom below the crystal."]}, "run_times": {"this_property": ["r²SCAN single point with independent-particle optics (5 atoms, 576 k-points, 288-point k-mesh for the optics, 87 bands, k·p interpolation between the k-points): 64 s on 4 vCPUs (AMD EPYC)."]}}